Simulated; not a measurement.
{"material": "amorphous SiO₂/largely crystalline HfO₂ with an oxide layer of 50% B and 50% Mo", "family": "dipole layers between amorphous silica and largely crystalline hafnia", "design": {"dopant": "Mo", "codopant": "B", "share": 50}, "added_cations_1e14_per_cm2": {"B": 3.63, "Mo": 3.63}, "method": "Learned potentials made this structure. NEP89 quenched the two films, and PET-MAD relaxed them, and then, with every mass set to 25 u, melted the middle of the stack at 5000 K, held it at 3200 K for 4.5 ps, cooled it to 1400 K in 9 ps and then to 100 K, and relaxed it. r²SCAN at 500 eV (PAW, Γ point, dipole correction) then relaxed it for up to 12 steps, towards 0.12 eV/Å. Atoms tagged 0 stayed where the potentials put them, and those tagged 2 moved as one body. The undoped stacks' and crystalline oxides' values were calculated beforehand in the DFT code, with the same PAW files. A threshold shift is the vacuum step of a blank, which is the same stack with a layer of HfO₂, less this stack's.", "check_against_measurements": "This method missed its check: for six elements, differences between mean shifts were 0.32 V off, where 0.25 was allowed and predicting no change gives 0.44. That supports a large change's direction, and not its size. The other quantities are unchecked. No measured shift was compared for B. No measured shift was compared for Mo.", "limits": "There is no silicon channel, gate metal or fixed charge, and the layer was put at the interface by hand. The potentials have no explicit long-range electrostatics. PET-MAD's energies favour large dipoles more than r²SCAN's do, so it probably exaggerates differences between layers. The slab's free faces can set its gap. The melt's height is fixed by an assumed volume for each oxide, which the added thickness mostly repeats.", "note": "This is one small glass. Its step scatters from glass to glass by 0.6 to 1.2 V, depending on the layer, so only the mean of many is a prediction. A state's shares are as the DFT code divides it among the atoms, and another division would give other shares.", "zero_of_the_shifts": "The blank only adds HfO₂ to HfO₂, which should shift nothing, yet its vacuum step lies 0.26 ± 0.05 V from that of the stack with no layer, for an unknown cause. So the zero of these shifts is unsure by about that much, and those from the blank were mostly more negative than the measured ones. This layer's mean shift is negative from the blank and positive from the stack with no layer, so the calculation doesn't show which way it moves a threshold.", "threshold_shift_of_all_cells_V": {"mean": -0.224, "standard_error": 0.072, "cells": 122, "mean_from_the_stack_with_no_layer": 0.048}, "r2SCAN": {"vacuum_step_hafnia_less_silica_eV": -0.707, "slab_gap_eV": 2.612, "highest_filled_state_shares": {"Si": 0.0, "O": 0.95, "Hf": 0.05, "B": 0.0, "Mo": 0.0}, "lowest_empty_state_shares": {"Si": 0.01, "O": 0.38, "Hf": 0.04, "B": 0.0, "Mo": 0.57}, "threshold_shift_V": -1.205, "largest_force_left_eV_per_angstrom": 0.103, "dopants": {"B": {"effective_coordination_number": 2.7, "oxygen_bond_angstrom": 1.34, "share_of_its_oxygens_on_Si": 0.2, "share_of_its_oxygens_on_Hf": 0.4}, "Mo": {"effective_coordination_number": 3.77, "oxygen_bond_angstrom": 1.792, "share_of_its_oxygens_on_Si": 0.12, "share_of_its_oxygens_on_Hf": 0.41}}, "Si_O_Si_bridges": 43, "oxygens_on_one_Si": 10, "O_O_bonds": 0}, "structure_from_the_learned_potentials": {"cell_angstrom": [10.5, 10.5, 30.0], "elements": "Si Si O O O O Si Si O Si Si Si O O Si O O O O O Si Si Si O Si Si O O Si Si O Si O O O O O Si Si O O O O O O O O O O O Si O Si O O O Si O O O Si O O O O O O O O Si Si O O O O O O O O Hf Hf O Hf Hf O O Hf O O Hf Hf O O O Hf O O O O O O O Hf O O Hf Hf Hf Hf O O Hf Hf O O O Hf Hf O O O O O O Hf O O Hf Hf O O O O Hf O O Hf O O O Hf O Hf O O O O O O B O O O O Mo O O O Mo B Mo O O Mo O O B O O B", "tags": "01010001011101111101010101100000111011110001101110110101101000011001101012222211222222211221121212121111111222211221222111212212121221111122111111111111111111111111111111", "positions_angstrom": [[0.085, 1.847, 6.437], [1.14, 8.272, 9.486], [5.733, 1.923, 9.099], [7.806, 2.503, 13.974], [9.48, 2.924, 5.806], [9.494, 8.159, 6.377], [8.336, 3.964, 6.432], [0.972, 0.27, 11.38], [6.788, 7.422, 6.147], [4.26, 3.279, 11.67], [5.803, 1.332, 10.679], [3.542, 0.707, 12.595], [6.843, 3.628, 5.858], [5.815, 6.475, 11.583], [4.592, 7.52, 11.362], [4.047, 4.689, 12.366], [4.668, 8.571, 12.582], [1.216, 1.8, 10.803], [8.656, 5.58, 6.328], [5.599, 9.803, 15.91], [0.212, 9.227, 6.728], [0.605, 3.269, 11.206], [4.4, 2.756, 8.704], [10.404, 3.069, 12.677], [8.275, 7.118, 6.809], [8.858, 7.578, 9.835], [1.45, 9.441, 10.57], [4.267, 8.167, 5.365], [3.259, 9.254, 6.116], [3.869, 7.798, 8.484], [1.657, 8.867, 6.004], [5.261, 3.991, 6.119], [4.462, 0.506, 11.227], [8.311, 6.593, 10.984], [9.848, 0.236, 11.645], [4.216, 2.88, 5.494], [3.107, 6.824, 11.402], [3.691, 0.286, 17.961], [4.837, 0.68, 15.47], [3.743, 3.281, 10.097], [1.594, 2.156, 5.888], [10.28, 0.24, 6.241], [2.362, 7.375, 8.912], [4.721, 8.074, 9.835], [4.262, 0.212, 13.991], [8.092, 7.309, 8.429], [8.672, 1.398, 9.545], [2.027, 0.142, 12.62], [5.782, 2.703, 11.601], [3.715, 9.208, 7.686], [7.289, 6.726, 12.227], [8.605, 9.166, 10.038], [5.203, 6.975, 6.044], [6.759, 4.767, 15.909], [8.313, 3.641, 8.013], [7.047, 0.404, 11.086], [8.576, 0.167, 10.594], [0.012, 2.103, 8.038], [10.455, 7.26, 9.907], [4.516, 6.73, 7.484], [3.172, 1.799, 6.165], [5.078, 5.465, 5.419], [3.427, 1.845, 7.776], [1.592, 4.54, 11.44], [9.98, 3.639, 10.1], [3.462, 0.288, 5.608], [4.916, 3.97, 7.731], [3.107, 7.682, 15.128], [10.221, 2.1, 15.402], [9.313, 2.744, 8.906], [2.658, 5.503, 12.21], [0.502, 9.185, 8.346], [8.002, 9.572, 20.945], [4.228, 4.256, 22.822], [1.752, 2.501, 24.58], [4.56, 6.006, 24.634], [9.81, 2.499, 24.634], [1.752, 6.004, 24.58], [7.79, 1.102, 18.848], [9.011, 5.88, 18.988], [3.118, 9.503, 23.107], [7.0, 9.505, 24.578], [5.706, 7.752, 24.208], [0.454, 4.248, 24.209], [4.228, 0.754, 22.823], [1.7, 7.754, 22.621], [0.453, 7.75, 24.208], [1.041, 8.047, 14.005], [3.73, 1.125, 16.542], [0.456, 0.749, 24.209], [8.368, 9.502, 23.106], [7.568, 5.754, 13.49], [5.49, 5.98, 20.824], [9.48, 0.751, 22.822], [4.007, 2.647, 19.475], [6.951, 7.75, 22.621], [6.862, 6.85, 18.595], [1.752, 9.501, 24.58], [5.411, 9.596, 21.085], [7.002, 6.005, 24.581], [0.279, 2.486, 20.684], [0.493, 9.475, 20.797], [6.585, 4.298, 20.526], [7.391, 8.232, 12.797], [5.548, 2.475, 20.784], [1.308, 7.722, 20.59], [1.264, 4.349, 20.454], [3.117, 6.006, 23.107], [5.703, 0.752, 24.209], [4.56, 9.502, 24.633], [6.998, 2.501, 24.578], [5.683, 8.13, 17.41], [6.055, 9.023, 13.958], [9.811, 6.0, 24.631], [1.7, 4.253, 22.624], [8.045, 6.072, 20.853], [8.367, 2.499, 23.108], [8.368, 6.0, 23.106], [4.558, 2.506, 24.635], [7.018, 0.273, 13.815], [2.787, 2.452, 21.012], [9.339, 8.1, 18.978], [9.478, 4.248, 22.823], [8.083, 2.481, 21.007], [3.118, 2.505, 23.106], [6.95, 0.752, 22.622], [1.239, 6.349, 16.503], [5.703, 4.254, 24.21], [9.202, 2.539, 19.364], [6.948, 4.254, 22.624], [7.883, 4.143, 18.99], [1.7, 0.755, 22.622], [9.479, 7.751, 22.819], [6.738, 7.793, 20.45], [10.159, 0.606, 19.019], [2.718, 6.014, 21.009], [6.614, 0.672, 20.46], [1.282, 8.992, 16.935], [4.229, 7.754, 22.82], [9.81, 9.5, 24.633], [1.289, 0.736, 20.49], [2.245, 7.271, 18.872], [4.023, 5.942, 19.334], [3.04, 9.336, 20.856], [2.683, 4.262, 19.072], [9.448, 4.7, 14.959], [6.845, 9.317, 18.775], [3.388, 2.318, 12.647], [0.134, 6.117, 20.43], [10.354, 7.834, 14.444], [4.25, 6.716, 17.415], [6.54, 7.515, 15.528], [10.334, 4.229, 18.9], [4.94, 0.872, 18.872], [8.804, 9.795, 18.577], [3.836, 9.232, 17.673], [5.153, 4.24, 19.009], [5.896, 1.877, 15.18], [9.491, 3.106, 14.271], [2.179, 7.212, 14.284], [2.28, 7.612, 16.984], [8.754, 6.186, 16.923], [9.189, 7.625, 14.766], [7.77, 6.008, 15.44], [2.483, 0.986, 18.813], [8.821, 9.793, 16.907], [6.903, 1.5, 14.326], [4.705, 7.981, 19.692], [2.148, 5.997, 13.657], [4.325, 9.005, 20.521]]}, "structure_after_r2SCAN": {"cell_angstrom": [10.5, 10.5, 30.0], "elements": "Si Si O O O O Si Si O Si Si Si O O Si O O O O O Si Si Si O Si Si O O Si Si O Si O O O O O Si Si O O O O O O O O O O O Si O Si O O O Si O O O Si O O O O O O O O Si Si O O O O O O O O Hf Hf O Hf Hf O O Hf O O Hf Hf O O O Hf O O O O O O O Hf O O Hf Hf Hf Hf O O Hf Hf O O O Hf Hf O O O O O O Hf O O Hf Hf O O O O Hf O O Hf O O O Hf O Hf O O O O O O B O O O O Mo O O O Mo B Mo O O Mo O O B O O B", "tags": "01010001011101111101010101100000111011110001101110110101101000011001101012222211222222211221121212121111111222211221222111212212121221111122111111111111111111111111111111", "positions_angstrom": [[0.085, 1.847, 6.437], [1.132, 8.268, 9.487], [5.733, 1.923, 9.099], [7.825, 2.325, 14.37], [9.48, 2.924, 5.806], [9.494, 8.159, 6.377], [8.336, 3.964, 6.432], [0.922, 0.258, 11.384], [6.788, 7.422, 6.147], [4.22, 3.308, 11.662], [5.783, 1.355, 10.689], [3.482, 0.732, 12.54], [6.843, 3.628, 5.858], [5.714, 6.461, 11.505], [4.489, 7.507, 11.338], [3.991, 4.699, 12.399], [4.5, 8.545, 12.567], [1.137, 1.804, 10.836], [8.656, 5.58, 6.328], [5.185, 9.721, 15.916], [0.212, 9.227, 6.728], [0.513, 3.265, 11.252], [4.4, 2.756, 8.704], [10.217, 3.101, 12.68], [8.275, 7.118, 6.809], [8.831, 7.597, 9.843], [1.431, 9.446, 10.566], [4.267, 8.167, 5.365], [3.259, 9.254, 6.116], [3.869, 7.798, 8.484], [1.657, 8.867, 6.004], [5.261, 3.991, 6.119], [4.43, 0.523, 11.2], [8.254, 6.634, 10.994], [9.806, 0.203, 11.656], [4.216, 2.88, 5.494], [3.024, 6.775, 11.338], [3.023, 0.361, 17.801], [4.572, 0.666, 15.481], [3.734, 3.312, 10.08], [1.594, 2.156, 5.888], [10.28, 0.24, 6.241], [2.362, 7.375, 8.912], [4.679, 8.114, 9.84], [4.209, 0.256, 13.922], [8.092, 7.309, 8.429], [8.666, 1.399, 9.546], [1.978, 0.147, 12.616], [5.74, 2.723, 11.61], [3.715, 9.208, 7.686], [7.163, 6.748, 12.177], [8.549, 9.18, 10.03], [5.203, 6.975, 6.044], [6.451, 4.674, 15.738], [8.313, 3.641, 8.013], [7.033, 0.453, 11.132], [8.542, 0.175, 10.602], [0.012, 2.103, 8.038], [10.43, 7.278, 9.917], [4.516, 6.73, 7.484], [3.172, 1.799, 6.165], [5.078, 5.465, 5.419], [3.427, 1.845, 7.776], [1.534, 4.5, 11.489], [9.948, 3.655, 10.096], [3.462, 0.288, 5.608], [4.916, 3.97, 7.731], [2.628, 7.924, 15.073], [10.454, 2.323, 15.456], [9.313, 2.744, 8.906], [2.594, 5.496, 12.22], [0.502, 9.185, 8.346], [7.145, 9.654, 20.854], [3.319, 4.347, 22.72], [0.842, 2.592, 24.478], [3.652, 6.096, 24.532], [8.901, 2.589, 24.532], [0.843, 6.094, 24.478], [6.978, 1.157, 18.772], [8.208, 5.965, 18.946], [2.209, 9.593, 23.005], [6.091, 9.595, 24.476], [4.796, 7.842, 24.106], [-0.455, 4.339, 24.107], [3.319, 0.844, 22.721], [0.791, 7.844, 22.519], [-0.456, 7.84, 24.106], [0.631, 7.884, 13.746], [3.327, 1.151, 16.377], [-0.453, 0.84, 24.108], [7.46, 9.592, 23.005], [7.39, 5.738, 13.42], [4.637, 6.057, 20.707], [8.571, 0.841, 22.72], [3.18, 2.718, 19.367], [6.042, 7.84, 22.519], [6.183, 6.897, 18.511], [0.842, 9.592, 24.478], [4.559, 9.685, 20.972], [6.093, 6.095, 24.479], [-0.571, 2.552, 20.598], [-0.323, 9.596, 20.699], [5.734, 4.379, 20.421], [7.188, 8.242, 12.769], [4.676, 2.568, 20.698], [0.467, 7.833, 20.461], [0.412, 4.43, 20.36], [2.208, 6.096, 23.005], [4.794, 0.843, 24.107], [3.651, 9.593, 24.532], [6.089, 2.592, 24.477], [5.023, 8.096, 17.297], [5.855, 9.002, 13.97], [8.902, 6.09, 24.53], [0.791, 4.343, 22.522], [7.185, 6.162, 20.8], [7.458, 2.59, 23.006], [7.459, 6.091, 23.004], [3.649, 2.596, 24.533], [6.925, 0.187, 13.985], [1.924, 2.498, 20.879], [8.595, 8.216, 18.923], [8.569, 4.339, 22.721], [7.202, 2.562, 20.904], [2.209, 2.595, 23.005], [6.041, 0.842, 22.52], [0.722, 6.491, 16.182], [4.794, 4.344, 24.108], [8.365, 2.616, 19.289], [6.039, 4.344, 22.522], [7.07, 4.234, 18.922], [0.792, 0.845, 22.52], [8.57, 7.842, 22.718], [5.907, 7.877, 20.381], [9.368, 0.706, 18.879], [1.847, 6.124, 20.895], [5.767, 0.767, 20.377], [0.604, 9.127, 16.687], [3.32, 7.845, 22.718], [8.901, 9.59, 24.532], [0.485, 0.83, 20.331], [1.412, 7.385, 18.707], [3.172, 6.008, 19.242], [2.2, 9.389, 20.723], [1.845, 4.338, 18.998], [9.19, 4.714, 14.989], [6.07, 9.348, 18.662], [3.321, 2.337, 12.6], [-0.701, 6.21, 20.348], [10.0, 7.736, 14.341], [3.533, 6.758, 17.345], [6.1, 7.416, 15.442], [9.515, 4.298, 18.818], [4.191, 0.942, 18.809], [7.997, 9.876, 18.49], [3.16, 9.301, 17.519], [4.318, 4.315, 18.899], [5.771, 1.759, 15.381], [9.455, 3.117, 14.368], [1.862, 7.268, 14.196], [1.63, 7.78, 16.844], [8.263, 6.234, 16.896], [8.856, 7.62, 14.778], [7.404, 5.986, 15.354], [1.757, 1.054, 18.591], [8.034, 9.859, 16.818], [6.83, 1.373, 14.586], [3.894, 8.046, 19.583], [2.094, 6.044, 13.642], [3.492, 9.073, 20.4]]}, "run_times": ["melt and quench of 2 cells with the learned potential PET-MAD, 64 runs (170 atoms): 2,168 to 5,358 s each on 4 vCPUs (AMD EPYC, Intel Xeon).", "r²SCAN relaxation, 128 runs (170 atoms): 112 to 1,341 s each on 16 vCPUs (AMD EPYC, Intel Xeon).", "HSE06 single point, 4 runs (170 atoms): 652 to 922 s each on 16 vCPUs (AMD EPYC, Intel Xeon)."]}